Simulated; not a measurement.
{"formula": "KFeO2", "space_group": "Pbca", "property": "orbital make-up of the electronic states", "method": {"name": "r²SCAN+U (U = 2.5 eV on Fe), with Löwdin's projections of the states", "program": "our DFT code", "known_error": "In our tests on eleven compounds of Cr to Ni, VASP's U, which acts on other orbitals than our DFT code's, gave the d states 1 to 9 points more of the valence edge, in one made the lowest empty state another band's, and moved the d states' centre up by up to 0.4 eV and the anion's p down by up to 0.6 in the five where those were compared, while another choice of orbitals often changes a share by 10 to 60% of itself."}, "notes": ["Our DFT code projects the states on free atoms' orbitals, made orthogonal by Löwdin's method, and our own script averages over energy, so counts and shares are approximate.", "A shell's centre is the mean energy of the middle 80% of its filled states, over all its element's atoms, and its marks are the means around their 10% and 90% points. Its count includes its share of the bonds, so a formally empty shell has one too.", "What a shell has below the lowest energy that is counted, as in the 2s bands of N, O and F, is left out, so its count can be short.", "Energies are from the valence-band top, and states are counted down to −12 eV, or −17 for K 3p. A shell may have gaps between its marks, so its centre is a mean and needn't be a level. Weight in a distant band can pull a mark far out, and the centre too.", "The U lowers the filled states of the shell that it acts on and raises the empty ones, so these figures depend on its size.", "The shares of the highest filled and the lowest empty state are means over any states that are degenerate with them. Those within 0.3 eV can differ, since a flatter band nearby can outweigh that state.", "The rest of the states lies in shells that aren't named, such as most elements' outer s, or in no orbital, as between the atoms. Most metals' empty p shells aren't projected on, so their neighbours' counts and shares take in part of that weight.", "The remaining notes are on the crystal's structure and ground state.", "In our tests on oxides, the gap in r²SCAN with a U missed measured ones by 0.5 eV on average, and was about as often too wide as too narrow.", "r²SCAN+U can choose the wrong magnetic order, or give one to a crystal that really has none."], "values": {"filled_shells": {"K 3p": {"electrons_per_atom": 6.0, "centre_eV": -12.42, "lower_mark_eV": -12.7, "upper_mark_eV": -12.2}, "Fe 3d": {"electrons_per_atom": 5.8, "centre_eV": -4.51, "lower_mark_eV": -5.8, "upper_mark_eV": -0.8}, "O 2p": {"electrons_per_atom": 5.2, "centre_eV": -1.99, "lower_mark_eV": -4.9, "upper_mark_eV": -0.4}}, "shares_within_0.3_eV_of_the_valence_band_top_percent": {"O 2p": 78, "Fe 3d": 19, "the rest": 3}, "shares_within_0.3_eV_of_the_conduction_band_bottom_percent": {"Fe 3d": 84, "O 2p": 12, "the rest": 4}, "shares_of_the_highest_filled_state_percent": {"O 2p": 79, "Fe 3d": 18, "the rest": 3}, "shares_of_the_lowest_empty_state_percent": {"Fe 3d": 87, "O 2p": 9, "the rest": 4}}, "structure": {"cell": {"a": 5.59, "b": 11.221, "c": 15.939}, "sites": [["K", "8c", 0.2037, 0.2336, 0.1831], ["K", "8c", 0.2411, 0.0141, 0.5603], ["Fe", "8c", 0.22, 0.2357, 0.4349], ["Fe", "8c", 0.265, 0.5091, 0.8104], ["O", "8c", 0.0567, 0.5219, 0.2136], ["O", "8c", 0.0689, 0.6974, 0.0127], ["O", "8c", 0.1441, 0.5922, 0.3982], ["O", "8c", 0.1734, 0.167, 0.8415]], "relaxed_in": "r²SCAN+U (U = 2.5 eV on Fe)", "starting_structure": "a measured one from the Crystallography Open Database"}, "ground_state": {"method": "r²SCAN+U", "program": "our DFT code", "energy_above_hull_meV_per_atom": 0, "magnetic_order": "antiferromagnetic"}, "notes_on_the_results": {"notes": ["The highest energy at which K 3p holds most of the states is −12.11 eV, and the next band begins 6.10 eV above that."]}, "run_times": {"this_property": ["Our DFT code, r²SCAN+U single point with density of states (64 atoms, 45 k-points, 200-point k-mesh for the density of states, spin-polarised): 19 min on 16 vCPUs (AMD EPYC)."]}}